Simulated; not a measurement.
{"formula": "Ba3U2VS9", "space_group": "P-3m1", "property": "altermagnetism and spin splitting", "method": {"name": "r²SCAN+rVV10", "program": "dft", "known_error": "Its classing of a given order agreed with a second analysis for all 137 antiferromagnets in our tests, so it is as sure as the calculated order and structure."}, "notes": ["The values leave out spin–orbit coupling.", "The remaining notes are on the crystal's structure and ground state.", "A partly filled 5f shell has several states in r²SCAN, and a calculation can end in one that is up to 0.1 eV per atom above the lowest, with another gap and another ranking of the magnetic orders.", "The moments on uranium are the spins alone, without the orbital moment, which opposes the spin and is usually as large or larger. The real moments on uranium, and their order, may be quite different, or they may vanish.", "r²SCAN puts the filled 5f levels of uranium too high and the empty ones too low, so the real gap may be much wider than r²SCAN's.", "r²SCAN+rVV10 can choose the wrong magnetic order, or give one to a crystal that really has none."], "structure": {"cell": {"a": 7.104, "c": 8.753}, "sites": [["Ba", "1a", 0, 0, 0], ["Ba", "2d", "1/3", "2/3", 0.337], ["U", "2d", "1/3", "2/3", 0.8147], ["V", "1b", 0, 0, 0.5], ["S", "3e", 0.5, 0, 0], ["S", "6i", 0.1598, 0.8402, 0.6607]], "relaxed_in": "r²SCAN+rVV10", "starting_structure": "a calculated one from the Alexandria database"}, "values": {"is_altermagnet": false, "largest_spin_moment_within_a_sphere_μB": 1.95}, "ground_state": {"method": "r²SCAN+rVV10", "program": "dft", "energy_above_hull_meV_per_atom": 15, "magnetic_order": "antiferromagnetic"}, "notes_on_the_results": {"notes": ["In the calculated order, spins are parallel out to 4.94 Å, and opposed in all of the U–U pairs at 5.23 Å and in none at 6.87 Å. The real crystal's pattern can be another.", "It isn't an altermagnet, since a translation takes one spin's atoms to the other's, which makes the two spins' bands the same at every k-point. None of the orders that were searched is one."]}}